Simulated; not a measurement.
{"material": "Na on InGaAs₂(110)", "family": "semiconductors under one contact", "design": {"semiconductor": "InGaAs2", "face": "(110)", "contact": "Na"}, "name": "Na on InGaAs₂(110)", "semiconductor": "InGaAs2", "semiconductor_face": "(110)", "contact": "Na", "contact_structure": "bcc", "contact_space_group": "Im-3m", "spin": "none, so any magnetic order is left out", "terminating_element": null, "segregated_element": null, "method": "Periodic cells of alternating semiconductor and contact, each with two interfaces and its own orientation of the contact, which takes the strain. The learned potential PET-MAD chose each cell's endings and arrangement. Our DFT code then relaxed all but the semiconductor's middle in r²SCAN (PAW, 480 eV). A barrier joins r²SCAN's Fermi level to the bulk's HSE06 band edges through the electrostatic potential in that middle, with spin–orbit coupling in the valence edge. It and the interface energy are means of the cell's two interfaces. The interface energy is against the bulk semiconductor and the strained contact, whose strain energy is the learned potential's, at the chemical potentials given, which are in the middle of any range that is left free, and against the pure element for any added atoms. That with no reservoir has each cell at the potentials that favour it least, of those that the two crystals allow with the difference between the two mixed elements held as given. A relaxation has settled once its forces are under 0.12 eV/Å and the next step promises under 0.03 eV, or once they are under 0.35 eV/Å and two steps have gained under 0.03 eV.", "check_against_measurements": {"summary": "The calculated electron barriers were compared with 84 published values, for cleanly laid metals and a few silicides on 16 semiconductors, and their difference between two semiconductors under one contact was 0.42 eV off (root mean square), or 0.38 eV without two partly finished cases. Diamond, SiC, GaN and ZnO were then set aside, as their barriers had been 0.6 to 1.2 eV off in separate checks of changing the contact, and on the other eleven it was 0.30 eV off, against 0.58 eV for predicting none, with barriers that were 0.16 eV too low on average, and nearly 0.4 eV on ZnS, ZnTe and CdTe. The difference between two contacts on one III–V crystal was worse than predicting none, and so was that between two nitrides or other such compounds on Si or Ge. On Ge, counting a later comparison, six of the seven contacts that were calculated under 0.35 eV measure 0.49 to 0.60. The ordered alloys, InAs, GaSb, AlSb, AlP, BP, BAs, BeTe, CdSe, the polar faces of CdS, compound contacts on any of these but Si and Ge, hole barriers, interface energies and the effect of changing the face are unchecked.", "properties": {"electron barrier": {"bar": "missed, with an error in a change of 0.42 eV, against a bar of 0.40 and 1.50 for predicting no change, once two partly finished cases are counted", "least_change_taken_as_resolved": "0.45 eV"}}, "failed": {"a barrier's change between two contacts on one III–V crystal": "an error in a change of 0.22 eV, against a bar of 0.40 and 0.17 for predicting no change", "a barrier's change between two nitrides or other such compounds on Si or Ge": "an error in a change of 0.36 eV, against a bar of 0.40 and 0.26 for predicting no change"}}, "notes": ["arsenic's chemical potential is against its layers as r²SCAN relaxed them, which lie much further apart than in grey arsenic", "every interface is clean and at 0 K; the search lets the outer 3 to 4 Å of each crystal mix, which for a reactive metal can take up most or all of the contact, as that may be only 11 Å thick", "the search is short and can miss the lowest arrangement, and the barriers have no image lowering or band bending", "the k-mesh is shifted to leave out the zone's centre, so states at a band's very edge aren't sampled; a negative barrier means that the Fermi level lies in the band, and its size is rough", "VASP supplied the band edges' small steps from the k-mesh to the true extrema, and the spin–orbit shift", "the two mixed elements' chemical potentials differ as the energies of formation of InAs and GaAs do, or as nearly as the contact allows", "InGaAs₂ is an ordered crystal, which stands for the alloy with equal parts"], "caution": "Some of these results are doubtful; see the notes after them.", "electron_barrier_eV": -0.34, "hole_barrier_eV": 0.85, "hse06_band_gap_eV": 0.52, "interface_energy_J_per_m2": -0.72, "interface_energy_with_no_reservoir_J_per_m2": -0.54, "values_are": "means over the cells", "cells_without_a_result": 0, "barrier_standard_error_eV": 0.08, "barrier_standard_error_is": "from the 0.14 eV by which such a contact's cells usually scatter", "chemical_potentials_against_the_elements_eV": {"In": -0.36, "Ga": -0.49, "As": -0.36, "Na": 0.0}, "cells": [{"contact_face": "(100)", "contact_strains_percent": [4.3, -0.9], "area_angstrom2": 73.8, "formula": "As36Ga15In16Na28", "electron_barrier_eV": -0.35, "hole_barrier_eV": 0.87, "interface_energy_J_per_m2": -0.84, "rough_electron_barriers_at_the_semiconductors_upper_and_lower_faces_from_the_field_in_its_middle_eV": [-0.52, -0.18], "depth_of_the_deepest_atom_whose_bonding_differs_from_the_bulks_angstrom": 4.2, "k_mesh": [4, 2, 1], "largest_force_eV_per_angstrom": 0.092, "relaxation_settled": true, "thickest_mixed_layer_angstrom": 5.5, "contact_atoms": 28, "contact_atoms_over_3.6_angstrom_from_the_semiconductors": 0, "structure_from_the_learned_potential": {"lattice_angstrom": [[0.0, 5.92, 0.0], [-12.462, 0.0, 0.0], [1.623, -2.858, 34.255]], "species": ["As", "As", "As", "Na", "Na", "Na", "As", "Na", "Na", "Na", "Ga", "In", "In", "As", "Na", "As", "As", "Na", "In", "Ga", "Ga", "Ga", "As", "As", "As", "As", "In", "As", "In", "As", "In", "Ga", "As", "Ga", "As", "Ga", "As", "As", "In", "As", "In", "As", "In", "Ga", "As", "Ga", "As", "Ga", "As", "As", "In", "As", "In", "As", "In", "Ga", "As", "Ga", "As", "Ga", "As", "As", "As", "In", "In", "As", "In", "Na", "Ga", "Ga", "As", "Na", "As", "As", "Na", "Na", "Na", "Na", "Na", "Na", "In", "As", "As", "Na", "Na", "Na", "Na", "Na", "Na", "Na", "Na", "Na", "Na", "Na", "Na"], "cartesian_positions_angstrom": [[-2.42, 4.773, -14.663], [-9.837, 4.841, -14.434], [-1.442, 0.555, -13.041], [-4.457, 6.048, -13.035], [-7.889, 0.238, -12.648], [-0.008, 3.458, -13.241], [-6.109, 2.534, -12.36], [-8.932, 3.323, -12.246], [-3.195, 3.117, -12.371], [-11.122, 0.13, -11.726], [-1.835, 0.296, -10.657], [-6.194, 4.282, -10.358], [-10.729, 2.799, -9.848], [-8.595, 4.852, -9.578], [-4.654, 1.604, -9.82], [-3.756, 4.757, -9.49], [-0.108, 4.807, -9.371], [-7.921, 1.767, -9.644], [-1.765, 2.749, -9.362], [-8.314, 5.939, -7.253], [-12.426, 5.977, -7.179], [-4.184, 5.937, -7.198], [-10.404, 1.493, -7.395], [-6.216, 1.436, -7.402], [-2.079, 1.354, -7.183], [-8.308, 4.557, -5.193], [-10.385, 2.96, -5.193], [-4.154, 4.557, -5.193], [-6.231, 2.96, -5.193], [-12.462, 4.557, -5.193], [-2.077, 2.96, -5.193], [-8.308, 0.0, -3.116], [-10.385, 1.363, -3.116], [-4.154, 0.0, -3.116], [-6.231, 1.363, -3.116], [-12.462, 0.0, -3.116], [-2.077, 1.363, -3.116], [-8.308, 4.557, -1.038], [-10.385, 2.96, -1.038], [-4.154, 4.557, -1.038], [-6.231, 2.96, -1.038], [-12.462, 4.557, -1.038], [-2.077, 2.96, -1.038], [-8.308, 0.0, 1.038], [-10.385, 1.363, 1.038], [-4.154, 0.0, 1.038], [-6.231, 1.363, 1.038], [-12.462, 0.0, 1.038], [-2.077, 1.363, 1.038], [-8.308, 4.557, 3.116], [-10.385, 2.96, 3.116], [-4.154, 4.557, 3.116], [-6.231, 2.96, 3.116], [-12.462, 4.557, 3.116], [-2.077, 2.96, 3.116], [-8.308, 0.0, 5.193], [-10.385, 1.363, 5.193], [-4.154, 0.0, 5.193], [-6.231, 1.363, 5.193], [-12.462, 0.0, 5.193], [-2.077, 1.363, 5.193], [-12.432, 4.445, 7.257], [-4.214, 4.642, 7.316], [-2.172, 3.032, 7.22], [-6.327, 2.996, 7.272], [-8.286, 4.729, 7.341], [-10.193, 2.982, 7.224], [0.03, 1.16, 8.078], [-4.181, 0.525, 8.973], [-8.299, 6.05, 9.536], [-6.253, 1.556, 9.54], [-4.439, 3.381, 10.953], [-10.154, 1.77, 9.619], [-2.269, 1.737, 9.712], [-10.847, 4.702, 9.785], [-8.141, 3.25, 11.044], [-1.445, 4.721, 9.936], [0.21, 1.944, 11.511], [-2.506, 0.489, 12.462], [-6.35, 6.15, 12.031], [-9.484, 6.074, 12.342], [-12.086, 4.966, 12.499], [-4.519, 4.65, 13.617], [-1.708, -1.887, 14.293], [-10.279, 3.007, 13.892], [-7.305, -1.203, 14.738], [-4.809, 1.769, 14.64], [-4.376, -1.242, 16.576], [-1.86, 1.753, 16.985], [-11.246, -0.081, 15.275], [-7.736, 1.88, 16.972], [-8.237, -1.009, 18.959], [-5.238, 1.041, 19.334], [-0.886, -1.032, 18.792], [-10.724, 2.542, 18.413]]}, "structure_relaxed_in_r2scan": {"lattice_angstrom": [[0.0, 5.92, 0.0], [-12.462, 0.0, 0.0], [1.558, -2.82, 34.366]], "species": ["As", "As", "As", "Na", "Na", "Na", "As", "Na", "Na", "Na", "Ga", "In", "In", "As", "Na", "As", "As", "Na", "In", "Ga", "Ga", "Ga", "As", "As", "As", "As", "In", "As", "In", "As", "In", "Ga", "As", "Ga", "As", "Ga", "As", "As", "In", "As", "In", "As", "In", "Ga", "As", "Ga", "As", "Ga", "As", "As", "In", "As", "In", "As", "In", "Ga", "As", "Ga", "As", "Ga", "As", "As", "As", "In", "In", "As", "In", "Na", "Ga", "Ga", "As", "Na", "As", "As", "Na", "Na", "Na", "Na", "Na", "Na", "In", "As", "As", "Na", "Na", "Na", "Na", "Na", "Na", "Na", "Na", "Na", "Na", "Na", "Na"], "cartesian_positions_angstrom": [[-2.351, 4.766, -14.639], [-9.873, 4.841, -14.429], [-1.521, 0.607, -13.022], [-4.468, 6.054, -13.14], [-7.908, 0.22, -12.685], [0.002, 3.461, -13.301], [-6.132, 2.521, -12.329], [-8.953, 3.303, -12.289], [-3.211, 3.118, -12.415], [-11.176, 0.148, -11.791], [-1.831, 0.308, -10.652], [-6.194, 4.218, -10.302], [-10.751, 2.831, -9.858], [-8.582, 4.856, -9.558], [-4.655, 1.572, -9.845], [-3.753, 4.748, -9.475], [-0.12, 4.796, -9.363], [-7.953, 1.767, -9.629], [-1.78, 2.743, -9.366], [-8.298, 5.932, -7.262], [-12.42, 5.976, -7.193], [-4.178, 5.936, -7.204], [-10.39, 1.493, -7.387], [-6.21, 1.446, -7.393], [-2.08, 1.346, -7.159], [-8.308, 4.557, -5.193], [-10.385, 2.96, -5.193], [-4.154, 4.557, -5.193], [-6.231, 2.96, -5.193], [-12.462, 4.557, -5.193], [-2.077, 2.96, -5.193], [-8.308, 0.0, -3.116], [-10.385, 1.363, -3.116], [-4.154, 0.0, -3.116], [-6.231, 1.363, -3.116], [-12.462, 0.0, -3.116], [-2.077, 1.363, -3.116], [-8.308, 4.557, -1.038], [-10.385, 2.96, -1.038], [-4.154, 4.557, -1.038], [-6.231, 2.96, -1.038], [-12.462, 4.557, -1.038], [-2.077, 2.96, -1.038], [-8.308, 0.0, 1.038], [-10.385, 1.363, 1.038], [-4.154, 0.0, 1.038], [-6.231, 1.363, 1.038], [-12.462, 0.0, 1.038], [-2.077, 1.363, 1.038], [-8.308, 4.557, 3.116], [-10.385, 2.96, 3.116], [-4.154, 4.557, 3.116], [-6.231, 2.96, 3.116], [-12.462, 4.557, 3.116], [-2.077, 2.96, 3.116], [-8.308, 0.0, 5.193], [-10.385, 1.363, 5.193], [-4.154, 0.0, 5.193], [-6.231, 1.363, 5.193], [-12.462, 0.0, 5.193], [-2.077, 1.363, 5.193], [-12.43, 4.454, 7.228], [-4.213, 4.656, 7.303], [-2.179, 3.033, 7.237], [-6.321, 3.006, 7.272], [-8.273, 4.749, 7.335], [-10.18, 2.994, 7.238], [0.034, 1.162, 8.073], [-4.179, 0.521, 9.011], [-8.288, 6.067, 9.572], [-6.252, 1.594, 9.512], [-4.411, 3.36, 10.98], [-10.145, 1.768, 9.569], [-2.247, 1.757, 9.69], [-10.83, 4.715, 9.818], [-8.17, 3.212, 11.081], [-1.432, 4.735, 9.934], [0.264, 1.944, 11.521], [-2.472, 0.463, 12.446], [-6.351, 6.078, 11.971], [-9.471, 5.954, 12.55], [-12.106, 4.968, 12.483], [-4.51, 4.652, 13.613], [-1.676, -1.894, 14.328], [-10.244, 3.012, 13.965], [-7.284, -1.205, 14.762], [-4.825, 1.77, 14.656], [-4.372, -1.208, 16.575], [-1.871, 1.807, 17.114], [-11.357, -0.086, 15.309], [-7.725, 1.905, 17.064], [-8.268, -1.005, 18.924], [-5.288, 0.973, 19.341], [-0.879, -1.02, 18.8], [-10.79, 2.469, 18.332]]}}, {"contact_face": "(110)", "contact_strains_percent": [-0.9, -1.6], "area_angstrom2": 49.2, "formula": "As26Ga11In12Na22", "electron_barrier_eV": -0.22, "hole_barrier_eV": 0.74, "interface_energy_J_per_m2": -0.71, "rough_electron_barriers_at_the_semiconductors_upper_and_lower_faces_from_the_field_in_its_middle_eV": [-0.3, -0.15], "k_mesh": [4, 4, 1], "largest_force_eV_per_angstrom": 0.074, "relaxation_settled": true, "thickest_mixed_layer_angstrom": 2.7, "contact_atoms": 22, "contact_atoms_over_3.6_angstrom_from_the_semiconductors": 6, "structure_from_the_learned_potential": {"lattice_angstrom": [[4.154, 5.92, 0.0], [-4.154, 5.92, 0.0], [1.255, -2.566, 39.386]], "species": ["Na", "Na", "Na", "As", "As", "Na", "Ga", "Na", "Na", "As", "As", "In", "In", "Ga", "Ga", "As", "As", "As", "In", "As", "In", "Ga", "As", "Ga", "As", "As", "In", "As", "In", "Ga", "As", "Ga", "As", "As", "In", "As", "In", "Ga", "As", "Ga", "As", "As", "As", "In", "In", "Ga", "Ga", "As", "As", "As", "As", "In", "In", "Na", "Na", "Na", "Na", "As", "As", "Na", "Na", "Na", "Na", "Na", "Na", "Na", "Na", "Na", "Na", "Na", "Na"], "cartesian_positions_angstrom": [[0.648, 8.528, -14.14], [3.48, 6.536, -14.168], [-0.203, 4.542, -13.828], [-1.96, 7.163, -13.708], [2.653, 8.288, -12.016], [-2.312, 5.167, -11.458], [0.96, 2.156, -11.793], [2.359, 5.718, -10.893], [-0.174, 7.61, -11.112], [0.018, 10.314, -9.346], [-0.018, 4.901, -9.405], [-1.87, 3.027, -9.297], [1.85, 3.014, -9.324], [0.014, 11.724, -7.294], [-0.012, 5.98, -7.232], [2.147, 7.256, -7.304], [-2.142, 7.285, -7.289], [0.0, 10.478, -5.193], [-2.077, 8.88, -5.193], [0.0, 4.557, -5.193], [-2.077, 2.96, -5.193], [-4.154, 5.92, -3.116], [-2.077, 7.283, -3.116], [0.0, 5.92, -3.116], [2.077, 7.283, -3.116], [0.0, 10.478, -1.038], [-2.077, 8.88, -1.038], [0.0, 4.557, -1.038], [-2.077, 2.96, -1.038], [-4.154, 5.92, 1.038], [-2.077, 7.283, 1.038], [0.0, 5.92, 1.038], [2.077, 7.283, 1.038], [0.0, 10.478, 3.116], [-2.077, 8.88, 3.116], [0.0, 4.557, 3.116], [-2.077, 2.96, 3.116], [-4.154, 5.92, 5.193], [-2.077, 7.283, 5.193], [0.0, 5.92, 5.193], [2.077, 7.283, 5.193], [-0.005, 4.544, 7.25], [-0.0, 10.463, 7.25], [-2.081, 8.873, 7.254], [2.073, 8.854, 7.309], [0.046, 5.894, 9.3], [-0.061, 11.809, 9.303], [2.072, 7.313, 9.464], [-2.085, 7.203, 9.352], [-0.051, 4.633, 11.42], [0.033, 10.547, 11.424], [2.07, 8.904, 11.614], [-2.087, 9.199, 10.976], [0.241, 1.017, 13.082], [-0.253, 6.941, 13.081], [0.391, 3.869, 14.165], [-0.398, 9.792, 14.174], [2.075, 8.257, 14.235], [-2.087, 7.654, 15.311], [2.042, 3.922, 17.245], [-0.476, 1.421, 16.486], [0.463, 7.36, 16.461], [-2.075, 4.824, 16.091], [-0.332, 3.793, 19.786], [1.946, 6.535, 19.899], [-2.031, 6.904, 19.073], [0.389, 9.66, 19.685], [-1.488, 3.084, 23.06], [-0.383, 6.427, 23.032], [0.401, 0.3, 22.188], [2.2, 3.568, 22.319]]}, "structure_relaxed_in_r2scan": {"lattice_angstrom": [[4.154, 5.92, 0.0], [-4.154, 5.92, 0.0], [1.241, -2.585, 39.31]], "species": ["Na", "Na", "Na", "As", "As", "Na", "Ga", "Na", "Na", "As", "As", "In", "In", "Ga", "Ga", "As", "As", "As", "In", "As", "In", "Ga", "As", "Ga", "As", "As", "In", "As", "In", "Ga", "As", "Ga", "As", "As", "In", "As", "In", "Ga", "As", "Ga", "As", "As", "As", "In", "In", "Ga", "Ga", "As", "As", "As", "As", "In", "In", "Na", "Na", "Na", "Na", "As", "As", "Na", "Na", "Na", "Na", "Na", "Na", "Na", "Na", "Na", "Na", "Na", "Na"], "cartesian_positions_angstrom": [[0.684, 8.451, -14.224], [3.489, 6.57, -14.218], [-0.173, 4.548, -13.916], [-1.938, 7.141, -13.647], [2.665, 8.312, -11.978], [-2.324, 5.178, -11.452], [0.981, 2.169, -11.805], [2.347, 5.695, -10.948], [-0.176, 7.614, -11.151], [-0.003, 10.316, -9.32], [-0.026, 4.899, -9.382], [-1.884, 3.024, -9.309], [1.838, 2.986, -9.331], [0.008, 11.728, -7.3], [-0.013, 5.98, -7.234], [2.138, 7.262, -7.286], [-2.143, 7.279, -7.262], [0.0, 10.478, -5.193], [-2.077, 8.88, -5.193], [0.0, 4.557, -5.193], [-2.077, 2.96, -5.193], [-4.154, 5.92, -3.116], [-2.077, 7.283, -3.116], [0.0, 5.92, -3.116], [2.077, 7.283, -3.116], [0.0, 10.478, -1.038], [-2.077, 8.88, -1.038], [0.0, 4.557, -1.038], [-2.077, 2.96, -1.038], [-4.154, 5.92, 1.038], [-2.077, 7.283, 1.038], [0.0, 5.92, 1.038], [2.077, 7.283, 1.038], [0.0, 10.478, 3.116], [-2.077, 8.88, 3.116], [0.0, 4.557, 3.116], [-2.077, 2.96, 3.116], [-4.154, 5.92, 5.193], [-2.077, 7.283, 5.193], [0.0, 5.92, 5.193], [2.077, 7.283, 5.193], [-0.007, 4.553, 7.24], [0.0, 10.473, 7.24], [-2.081, 8.876, 7.273], [2.074, 8.852, 7.324], [0.047, 5.894, 9.302], [-0.059, 11.813, 9.302], [2.071, 7.314, 9.453], [-2.083, 7.211, 9.331], [-0.042, 4.646, 11.392], [0.021, 10.565, 11.393], [2.067, 8.929, 11.623], [-2.088, 9.122, 11.108], [0.232, 1.001, 13.096], [-0.252, 6.923, 13.091], [0.377, 3.871, 14.182], [-0.392, 9.789, 14.181], [2.07, 8.27, 14.202], [-2.089, 7.654, 15.244], [2.05, 3.882, 17.306], [-0.465, 1.474, 16.542], [0.452, 7.355, 16.496], [-2.06, 4.834, 16.183], [-0.328, 3.768, 19.771], [1.913, 6.521, 19.919], [-1.989, 6.886, 19.211], [0.418, 9.623, 19.737], [-1.481, 3.108, 22.927], [-0.402, 6.437, 22.884], [0.382, 0.311, 22.102], [2.193, 3.536, 22.203]]}}, {"contact_face": "(110)", "contact_strains_percent": [-0.9, -1.6], "area_angstrom2": 73.8, "formula": "As39Ga18In17Na30", "electron_barrier_eV": -0.43, "hole_barrier_eV": 0.95, "interface_energy_J_per_m2": -0.61, "rough_electron_barriers_at_the_semiconductors_upper_and_lower_faces_from_the_field_in_its_middle_eV": [-0.57, -0.29], "k_mesh": [4, 4, 1], "largest_force_eV_per_angstrom": 0.106, "relaxation_settled": true, "thickest_mixed_layer_angstrom": 3.9, "contact_atoms": 30, "contact_atoms_over_3.6_angstrom_from_the_semiconductors": 4, "structure_from_the_learned_potential": {"lattice_angstrom": [[4.154, 5.92, 0.0], [-8.308, 5.92, 0.0], [2.402, 1.21, 37.369]], "species": ["As", "As", "Na", "Na", "As", "Na", "Na", "In", "Na", "Na", "Ga", "As", "As", "Ga", "As", "Ga", "As", "In", "As", "As", "In", "In", "Ga", "Ga", "Ga", "As", "As", "As", "As", "In", "As", "In", "As", "In", "Ga", "As", "Ga", "As", "Ga", "As", "As", "In", "As", "In", "As", "In", "Ga", "As", "Ga", "As", "Ga", "As", "As", "In", "As", "In", "As", "In", "Ga", "As", "Ga", "As", "Ga", "As", "As", "As", "As", "In", "In", "In", "Ga", "Ga", "Ga", "As", "As", "As", "Na", "Na", "In", "Na", "As", "Na", "Na", "Na", "As", "As", "Na", "Na", "Na", "Na", "Na", "Na", "Na", "Na", "Na", "Na", "Na", "Na", "Na", "Na", "Na", "Na", "Na", "Na"], "cartesian_positions_angstrom": [[-3.02, 3.721, -15.789], [-2.444, 6.284, -15.484], [-5.14, 5.405, -14.463], [-0.227, 2.192, -13.799], [-3.998, 11.072, -14.133], [-0.213, 7.769, -13.766], [-3.829, 8.182, -13.563], [-2.127, 4.784, -13.124], [1.917, 4.366, -12.698], [-2.056, 10.292, -11.86], [4.112, 6.159, -11.59], [-6.164, 7.444, -11.746], [1.931, 7.356, -11.705], [-3.947, 5.972, -11.372], [-2.007, 7.534, -11.379], [-0.161, 5.901, -11.274], [-4.152, 10.568, -9.48], [-6.16, 8.827, -9.465], [-0.01, 4.45, -9.316], [-4.126, 4.604, -9.292], [-2.133, 2.874, -9.449], [-2.076, 8.933, -9.149], [-4.159, 11.847, -7.3], [0.026, 5.875, -7.266], [-4.163, 5.936, -7.226], [-6.225, 7.31, -7.317], [2.066, 7.279, -7.307], [-2.058, 7.244, -7.213], [-4.154, 4.557, -5.193], [-2.077, 8.88, -5.193], [-4.154, 10.478, -5.193], [-6.231, 8.88, -5.193], [0.0, 4.557, -5.193], [-2.077, 2.96, -5.193], [-4.154, 5.92, -3.116], [-2.077, 7.283, -3.116], [-8.308, 5.92, -3.116], [-6.231, 7.283, -3.116], [0.0, 5.92, -3.116], [2.077, 7.283, -3.116], [-4.154, 4.557, -1.038], [-2.077, 8.88, -1.038], [-4.154, 10.478, -1.038], [-6.231, 8.88, -1.038], [0.0, 4.557, -1.038], [-2.077, 2.96, -1.038], [-4.154, 5.92, 1.038], [-2.077, 7.283, 1.038], [-8.308, 5.92, 1.038], [-6.231, 7.283, 1.038], [0.0, 5.92, 1.038], [2.077, 7.283, 1.038], [-4.154, 4.557, 3.116], [-2.077, 8.88, 3.116], [-4.154, 10.478, 3.116], [-6.231, 8.88, 3.116], [0.0, 4.557, 3.116], [-2.077, 2.96, 3.116], [-4.154, 5.92, 5.193], [-2.077, 7.283, 5.193], [-8.308, 5.92, 5.193], [-6.231, 7.283, 5.193], [0.0, 5.92, 5.193], [2.077, 7.283, 5.193], [-0.0, 4.526, 7.261], [-4.184, 4.55, 7.279], [-4.134, 10.48, 7.299], [-6.169, 8.853, 7.255], [-2.102, 8.817, 7.332], [-2.122, 2.921, 7.285], [0.009, 6.347, 8.837], [-4.437, 5.779, 9.4], [-4.064, 11.832, 9.363], [-6.299, 7.462, 9.454], [-2.043, 7.343, 9.665], [2.113, 7.355, 9.545], [1.779, 4.377, 10.543], [-1.947, 4.236, 10.454], [-5.486, 3.976, 11.296], [-4.33, 8.147, 11.307], [-3.823, 10.841, 11.676], [0.192, 1.872, 11.826], [-2.368, 6.315, 12.795], [0.407, 7.2, 11.89], [-0.115, 4.495, 12.904], [-0.911, 8.894, 13.793], [-0.364, 6.326, 15.236], [-2.337, 3.45, 14.477], [-5.965, 5.755, 14.027], [2.565, 5.413, 13.835], [-3.718, 8.908, 14.527], [0.866, 2.881, 15.175], [-1.117, 9.299, 16.781], [-3.57, 6.265, 17.016], [-7.026, 6.485, 17.843], [-2.04, 1.265, 17.514], [-4.896, 9.611, 17.835], [-0.173, 4.132, 18.484], [-6.738, 4.521, 20.952], [-4.808, 7.468, 20.575], [0.364, 1.998, 21.361], [-3.165, 3.834, 20.252], [2.053, 5.67, 20.739], [-1.344, 7.078, 19.407]]}, "structure_relaxed_in_r2scan": {"lattice_angstrom": [[4.154, 5.92, 0.0], [-8.308, 5.92, 0.0], [2.335, 1.233, 37.387]], "species": ["As", "As", "Na", "Na", "As", "Na", "Na", "In", "Na", "Na", "Ga", "As", "As", "Ga", "As", "Ga", "As", "In", "As", "As", "In", "In", "Ga", "Ga", "Ga", "As", "As", "As", "As", "In", "As", "In", "As", "In", "Ga", "As", "Ga", "As", "Ga", "As", "As", "In", "As", "In", "As", "In", "Ga", "As", "Ga", "As", "Ga", "As", "As", "In", "As", "In", "As", "In", "Ga", "As", "Ga", "As", "Ga", "As", "As", "As", "As", "In", "In", "In", "Ga", "Ga", "Ga", "As", "As", "As", "Na", "Na", "In", "Na", "As", "Na", "Na", "Na", "As", "As", "Na", "Na", "Na", "Na", "Na", "Na", "Na", "Na", "Na", "Na", "Na", "Na", "Na", "Na", "Na", "Na", "Na", "Na"], "cartesian_positions_angstrom": [[-2.984, 3.739, -15.807], [-2.526, 6.324, -15.455], [-5.163, 5.393, -14.524], [-0.232, 2.176, -13.848], [-3.964, 11.063, -14.072], [-0.21, 7.764, -13.802], [-3.84, 8.197, -13.546], [-2.142, 4.756, -13.171], [1.909, 4.366, -12.748], [-2.03, 10.282, -11.867], [4.114, 6.138, -11.622], [-6.177, 7.442, -11.72], [1.939, 7.348, -11.698], [-3.922, 5.976, -11.376], [-2.002, 7.537, -11.355], [-0.173, 5.906, -11.272], [-4.153, 10.57, -9.458], [-6.164, 8.835, -9.471], [-0.019, 4.456, -9.29], [-4.126, 4.607, -9.28], [-2.134, 2.872, -9.461], [-2.083, 8.934, -9.141], [-4.159, 11.85, -7.312], [0.024, 5.881, -7.274], [-4.167, 5.938, -7.236], [-6.227, 7.313, -7.308], [2.065, 7.282, -7.296], [-2.062, 7.24, -7.198], [-4.154, 4.557, -5.193], [-2.077, 8.88, -5.193], [-4.154, 10.478, -5.193], [-6.231, 8.88, -5.193], [0.0, 4.557, -5.193], [-2.077, 2.96, -5.193], [-4.154, 5.92, -3.116], [-2.077, 7.283, -3.116], [-8.308, 5.92, -3.116], [-6.231, 7.283, -3.116], [0.0, 5.92, -3.116], [2.077, 7.283, -3.116], [-4.154, 4.557, -1.038], [-2.077, 8.88, -1.038], [-4.154, 10.478, -1.038], [-6.231, 8.88, -1.038], [0.0, 4.557, -1.038], [-2.077, 2.96, -1.038], [-4.154, 5.92, 1.038], [-2.077, 7.283, 1.038], [-8.308, 5.92, 1.038], [-6.231, 7.283, 1.038], [0.0, 5.92, 1.038], [2.077, 7.283, 1.038], [-4.154, 4.557, 3.116], [-2.077, 8.88, 3.116], [-4.154, 10.478, 3.116], [-6.231, 8.88, 3.116], [0.0, 4.557, 3.116], [-2.077, 2.96, 3.116], [-4.154, 5.92, 5.193], [-2.077, 7.283, 5.193], [-8.308, 5.92, 5.193], [-6.231, 7.283, 5.193], [0.0, 5.92, 5.193], [2.077, 7.283, 5.193], [0.005, 4.537, 7.235], [-4.185, 4.556, 7.26], [-4.114, 10.485, 7.28], [-6.168, 8.859, 7.27], [-2.077, 8.798, 7.363], [-2.118, 2.935, 7.288], [-0.022, 6.386, 8.815], [-4.397, 5.816, 9.407], [-4.066, 11.859, 9.356], [-6.293, 7.464, 9.446], [-2.1, 7.33, 9.664], [2.12, 7.366, 9.504], [1.754, 4.377, 10.548], [-1.946, 4.225, 10.521], [-5.484, 4.032, 11.312], [-4.394, 8.138, 11.411], [-3.852, 10.863, 11.638], [0.205, 1.869, 11.855], [-2.37, 6.343, 12.887], [0.41, 7.195, 11.868], [-0.115, 4.491, 12.88], [-0.881, 8.891, 13.746], [-0.359, 6.317, 15.277], [-2.333, 3.473, 14.538], [-5.933, 5.756, 14.096], [2.572, 5.383, 13.869], [-3.663, 8.87, 14.592], [0.871, 2.881, 15.207], [-1.104, 9.304, 16.794], [-3.557, 6.257, 17.055], [-7.014, 6.498, 17.816], [-2.053, 1.289, 17.5], [-4.905, 9.634, 17.839], [-0.164, 4.138, 18.436], [-6.743, 4.526, 20.864], [-4.831, 7.428, 20.504], [0.372, 2.014, 21.247], [-3.15, 3.786, 20.154], [1.99, 5.775, 20.708], [-1.348, 7.105, 19.379]]}}], "notes_on_the_results": {"notes": ["in cells 1, 2 and 3 the two interfaces together are rich in the semiconductor's anions, as the search could choose among a face's endings and add atoms; a real contact with fewer to draw on could have another barrier", "in cell 1 none of the contact's atoms is clear of the semiconductor's, so the Fermi level is the reacted layer's, which needn't be a metal", "at electron barriers under 0.17 eV the Fermi level is inside r²SCAN's own conduction band, whose electrons may hold the barrier up", "in all of its cells the two crystals have mixed, so the interface isn't abrupt: the barrier there is that of the mixed layer found, and not of the contact's own crystal and face, and the interface energy includes the heat of that reaction, as far as this thin cell and short search let it go", "the search could add or remove atoms at the chemical potentials given, as if from a reservoir, and the interface energy includes what that gained; had the two crystals been their only source, with pure elements left over or the alloy's proportions shifted, the same cells would give −0.54 J/m², or less if those elements reacted in turn", "in cells 2 and 3 the thin contact has sheared, changed its structure or lost its order, as most atoms in its middle have left its crystal's sites, and the interface energy includes what that gained", "the calculated gap is 0.2 to 0.4 eV narrower than the measured one"]}, "run_times": ["structure search with the learned potential PET-MAD, 3 runs (71 to 104 atoms): 253 to 379 s each on 16 vCPUs (AMD EPYC, Intel Xeon).", "r²SCAN relaxation in our DFT code, 3 runs (71 to 104 atoms): 56 to 131 s each on 16 vCPUs (AMD EPYC, Intel Xeon).", "r²SCAN single point in our DFT code (95 atoms): 196 s on 16 vCPUs (AMD EPYC).", "r²SCAN single point in our DFT code, 2 runs (71 to 104 atoms): 90 to 153 s each on 16 vCPUs (AMD EPYC)."]}